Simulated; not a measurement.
{"formula": "C12H14N4O6Zn", "space_group": "P-1", "property": "electric field gradients and quadrupole couplings", "method": {"name": "r²SCAN+rVV10", "program": "dft", "known_error": "In our tests on 74 crystals, 83 quadrupole couplings of various elements lay typically 10% from the measured ones, and within 25% four times in five, though small ones can be far off."}, "notes": ["The gradients are for atoms at rest. Vzz is the tensor's principal value of largest size. A coupling is the size of eQVzz/h, for the isotope's tabulated quadrupole moment Q (Stone, IAEA, INDC(NDS)-0833, 2021). A site's number counts its element's sites in the structure's order.", "Our tests had no ²H, and no ¹⁴N in a molecule. Where water or a CH₃, NH₃ or NH₄ group turns, a measured coupling is an average, and can be far smaller.", "The remaining notes are on the crystal's structure and ground state.", "In a crystal of molecules, the gap in r²SCAN+rVV10 was typically 35 to 45% narrower than by G₀W₀ in our tests."], "caution": "Some of these results are doubtful; see the notes after them.", "values": {"sites": {"Zn": {"Vzz_1e21_V_per_m2": -4.26, "asymmetry": 0.36, "isotope": "67Zn", "quadrupole_coupling_size_MHz": 12.6, "highest_NQR_line_MHz": 3.68}, "C1": {"Vzz_1e21_V_per_m2": 2.35, "asymmetry": 0.86}, "C2": {"Vzz_1e21_V_per_m2": 3.43, "asymmetry": 0.56}, "C3": {"Vzz_1e21_V_per_m2": 3.39, "asymmetry": 0.26}, "C4": {"Vzz_1e21_V_per_m2": 3.13, "asymmetry": 0.82}, "C5": {"Vzz_1e21_V_per_m2": 3.37, "asymmetry": 0.44}, "C6": {"Vzz_1e21_V_per_m2": 0.8, "asymmetry": 0.88}, "O1": {"Vzz_1e21_V_per_m2": 9.96, "asymmetry": 0.96, "isotope": "17O", "quadrupole_coupling_size_MHz": 6.17, "highest_NQR_line_MHz": 1.64}, "O2": {"Vzz_1e21_V_per_m2": -12.9, "asymmetry": 0.4, "isotope": "17O", "quadrupole_coupling_size_MHz": 7.99, "highest_NQR_line_MHz": 2.33}, "O3": {"Vzz_1e21_V_per_m2": -12.5, "asymmetry": 0.82, "isotope": "17O", "quadrupole_coupling_size_MHz": 7.71, "highest_NQR_line_MHz": 2.1}, "N1": {"Vzz_1e21_V_per_m2": -7.95, "asymmetry": 0.43, "Vzz_axis": "at 59° to its shortest bond (to C)", "isotope": "14N", "quadrupole_coupling_size_MHz": 3.93, "highest_NQR_line_MHz": 3.37}, "N2": {"Vzz_1e21_V_per_m2": -10.4, "asymmetry": 0.43, "Vzz_axis": "at 59° to its shortest bond (to C)", "isotope": "14N", "quadrupole_coupling_size_MHz": 5.16, "highest_NQR_line_MHz": 4.43}, "H1": {"Vzz_1e21_V_per_m2": 2.81, "asymmetry": 0.04, "isotope": "2H", "quadrupole_coupling_size_MHz": 0.194, "highest_NQR_line_MHz": 0.147}, "H2": {"Vzz_1e21_V_per_m2": 2.78, "asymmetry": 0.03, "isotope": "2H", "quadrupole_coupling_size_MHz": 0.192, "highest_NQR_line_MHz": 0.146}, "H3": {"Vzz_1e21_V_per_m2": 2.68, "asymmetry": 0.1, "isotope": "2H", "quadrupole_coupling_size_MHz": 0.185, "highest_NQR_line_MHz": 0.143}, "H4": {"Vzz_1e21_V_per_m2": 2.98, "asymmetry": 0.12, "isotope": "2H", "quadrupole_coupling_size_MHz": 0.206, "highest_NQR_line_MHz": 0.161}, "H5": {"Vzz_1e21_V_per_m2": 2.66, "asymmetry": 0.03, "isotope": "2H", "quadrupole_coupling_size_MHz": 0.184, "highest_NQR_line_MHz": 0.139}, "H6": {"Vzz_1e21_V_per_m2": 3.38, "asymmetry": 0.09, "isotope": "2H", "quadrupole_coupling_size_MHz": 0.234, "highest_NQR_line_MHz": 0.181}, "H7": {"Vzz_1e21_V_per_m2": 2.77, "asymmetry": 0.04, "isotope": "2H", "quadrupole_coupling_size_MHz": 0.191, "highest_NQR_line_MHz": 0.145}}}, "structure": {"cell": {"a": 5.028, "b": 6.298, "c": 12.137, "alpha": 105.06, "beta": 90.53, "gamma": 112.57}, "sites": [["Zn", "1a", 0, 0, 0], ["C", "2i", 0.0098, 0.1126, 0.784], ["C", "2i", 0.0516, 0.1138, 0.6711], ["C", "2i", 0.1474, 0.7513, 0.1435], ["C", "2i", 0.2241, 0.8457, 0.7677], ["C", "2i", 0.262, 0.8458, 0.6537], ["C", "2i", 0.3952, 0.692, 0.5817], ["O", "2i", 0.1751, 0.7722, 0.0424], ["O", "2i", 0.2441, 0.6348, 0.1884], ["O", "2i", 0.3957, 0.2938, 0.0725], ["N", "2i", 0.0997, 0.9782, 0.8312], ["N", "2i", 0.1759, 0.9815, 0.6062], ["H", "2i", 0.024, 0.7799, 0.3681], ["H", "2i", 0.2262, 0.5286, 0.5256], ["H", "2i", 0.2992, 0.7408, 0.808], ["H", "2i", 0.3707, 0.4448, 0.1071], ["H", "2i", 0.4646, 0.2136, 0.4734], ["H", "2i", 0.4382, 0.686, 0.9716], ["H", "2i", 0.5175, 0.6365, 0.635]], "relaxed_in": "r²SCAN+rVV10", "starting_structure": "a measured one from the Crystallography Open Database"}, "ground_state": {"method": "r²SCAN+rVV10", "program": "dft", "energy_above_hull_meV_per_atom": 177, "magnetic_order": "none"}, "notes_on_the_results": {"notes": ["By Löwdin's projections, N1's p orbital along the axis of Vzz holds 1.59 electrons, and the two across it 1.17 each on average; N2's p orbital along the axis of Vzz holds 1.62 electrons, and the two across it 1.12 each on average. These counts move charge from anions to cations, so they compare only between sites with like neighbours, and to about 0.03 electron. In our tests such counts followed large changes of a gradient, but not always those of about 10%.", "Where the asymmetry is near 1, Vzz's sign and axis say little.", "The remaining notes are on the crystal's structure and ground state.", "Its volume ends 11% smaller than in the measured structure from which it began. The calculation leaves out thermal and zero-point expansion."]}, "run_times": {"this_property": ["r²SCAN+rVV10 single point with electric field gradients (37 atoms, 140 k-points): 22 s on 16 vCPUs (AMD EPYC).", "r²SCAN+rVV10 single point (37 atoms, 140 k-points): 26 s on 16 vCPUs (AMD EPYC).", "Together these used 13 vCPU-minutes."]}}